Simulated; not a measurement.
{"formula": "RbK2PtO2", "space_group": "Pnnm", "property": "refractive index and optical absorption", "method": {"name": "r²SCAN by independent particles, moved to HSE06's gap, without excitons, local fields, phonons or spin–orbit coupling", "program": "dft", "known_error": "We have no test on magnets, and in our tests on 54 other crystals with direct gaps over 1.2 eV, it missed the refractive index measured below the gap by 3% on average."}, "notes": ["Spin–orbit coupling, which is left out, may change the gap and this spectrum.", "The onsets share the error of HSE06's gap. In our one test on a magnet of a 4d or 5d metal HSE06's gap was about 2 eV wider than the measured one, and in 44 magnetic insulators of 3d metals it missed by 0.7 eV on average.", "The remaining notes are on the crystal's structure and ground state.", "The magnetic orders were compared without spin–orbit coupling, which is strong on Pt, and can change which is lowest.", "r²SCAN can choose the wrong magnetic order, or give one to a crystal that really has none."], "caution": "Some of these results are doubtful; see the notes after them.", "structure": {"cell": {"a": 5.863, "b": 10.538, "c": 4.503}, "sites": [["Rb", "2a", 0, 0, 0], ["K", "4g", 0.4113, 0.2267, 0], ["Pt", "2c", 0, 0.5, 0], ["O", "4g", 0.2428, 0.6249, 0]], "relaxed_in": "r²SCAN", "starting_structure": "a calculated one from the Alexandria database"}, "values": {"refractive_index_at_long_wavelengths": 1.89, "electronic_permittivity": 3.57, "refractive_index_at_589_nm": 1.9, "refractive_index_at_589_nm_by_polarisation": {"along a": 1.89, "along b": 1.97, "along c": 1.84}, "birefringence_at_long_wavelengths": 0.08, "birefringence_at_589_nm": 0.131, "abbe_number": null, "onset_of_direct_absorption_at_1_per_μm_eV": 1.69, "onset_above_band_gap_eV": 0.04, "onset_of_direct_absorption_at_10_per_μm_eV": 4.18, "direct_absorption_at_589_nm_per_μm": 0, "efficiency_of_an_ideal_solar_cell_0.5_μm_thick_by_direct_absorption_percent": 9.1}, "ground_state": {"method": "r²SCAN", "program": "dft", "energy_above_hull_meV_per_atom": 0, "magnetic_order": "ferromagnetic", "kind_of_order_is_decided_in_this_method": false}, "notes_on_the_results": {"notes": ["Every transition is moved up by 1.36 eV, which makes the least direct gap 1.67 eV, as in HSE06. The band gap in HSE06 is 1.64 eV, and without phonons nothing is absorbed between the two.", "The transition across r²SCAN's least direct gap, at Γ, is forbidden or nearly so: its Kane energy 2|p|²/m is under 0.01 eV. The first transition at that point whose mean Kane energy is 1 eV or more lies 2.53 eV higher.", "Some polarisation reaches 1 per μm at 1.67 eV, but from 1.95 to 3.32 eV none does, and only at 3.36 eV do they all. By axis, it is first reached at 1.68 eV along a, 3.33 eV along b and 1.67 eV along c. In between, the strongest absorption falls back to 0.00 per μm, at 2.08 eV.", "Up to 9 eV, the mean ε₂, smoothed by 0.1 eV, has peaks of 0.55 at 1.8 eV, 5.8 at 4.3 eV and 4.4 at 6.0 eV.", "The mean index rises by 0.1754 from 656 to 486 nm, for an Abbe number of 5.1, which doesn't count, since the crystal absorbs at or near those wavelengths.", "Sunlight (AM1.5G) offers 24.3 mA/cm² above the band gap of 1.64 eV, of which a film 500 nm thick on a mirror, with no reflection at its front, absorbs 7.5. With only the radiative loss of a perfect absorber with that gap, a film's efficiency would be 9.1%. That is as uncertain as the absorption near the edge.", "The shift exceeds the gap that it corrects, so the strength of the absorption near the edge is uncertain. Where that absorption is strong, the index is uncertain too, even at long wavelengths. In a magnet one shift for all transitions is crude, and those within an ion's own shell, which colour many such crystals, are missing. If p, d or f levels of Pt form a band edge, spin–orbit coupling mixes them, which can brighten a weak or forbidden transition, though not one that parity forbids, and can shrink the spread between polarisations.", "A weaker band lies below the main absorption, and the onset at 1 per μm may be either's.", "HSE06 can hold up moments and open a false gap in a compound of a 4d or 5d metal that is really a metal, as many ruthenates and molybdates are.", "The remaining notes are on the crystal's structure and ground state.", "The magnetic order is undecided, since the lowest states are too close to rank with confidence.", "The gap depends on the order: in r²SCAN and on the same k-points, another state, with opposed spins and no net moment, has a gap that is 0.11 eV wider.", "Without a U, the gap in r²SCAN of a compound with moments on an open d shell can be several times too narrow."]}, "run_times": {"this_property": ["HSE06 single point with band energies (12 atoms, 30 k-points, bands at 7 k-points, spin-polarised): 34 s on 16 vCPUs (Intel Xeon).", "r²SCAN single point with independent-particle optics (12 atoms, 144 k-points, 72-point k-mesh for the optics, 120 bands, k·p interpolation between the k-points, spin-polarised): 2.3 min on 4 vCPUs (Intel Xeon).", "r²SCAN single point with independent-particle optics (12 atoms, 144 k-points, 1 k-point for the optics, 26 empty bands, spin-polarised): 19 s on 16 vCPUs (AMD EPYC).", "Together these used 23 vCPU-minutes."]}}